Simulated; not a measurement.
{"formula": "Ga2Al5", "space_group": "R-3m", "property": "optical response and colour of a metal", "method": {"name": "r²SCAN", "program": "dft", "known_error": "In our tests on 21 metals, its reflectance near 633 nm missed the measured one by 4 percentage points in the median, but by 19 to 28 in copper, TiN and AuAl₂, and in an earlier test by 38 in VN."}, "notes": ["The spectrum is that of independent particles, without local fields or spin–orbit coupling. The free electrons' damping isn't calculated, but taken as 0.1 eV. The transitions between bands are smeared by 0.1 eV, and their lifetimes, which would smooth peaks and dips, are left out.", "A reflectance is a flat surface's at normal incidence, and the colour is that of its mirror reflection in daylight. They and ε are means over polarisations. The film is free-standing and has that mean ε, and the sunlight is AM1.5G. The sphere is far smaller than the wavelength, and a value for a range is a mean over photon energy.", "The lowest plasmon is taken as the first energy at which ε₁ rises through zero with an ε₂ under 2, or under 5 if that zero is sharp. The strongest peak of energy loss can lie far higher. Over 8 eV ε₁ often grazes zero, so the plasmon can be many eV wide, and another zero could have counted. Its energy hasn't been tested against measurement."], "structure": {"cell": {"a": 4.559, "c": 19.47}, "sites": [["Ga", "6c", 0, 0, 0.1429], ["Al", "3a", 0, 0, 0], ["Al", "6c", 0, 0, 0.2883], ["Al", "6c", 0, 0, 0.4284]], "relaxed_in": "r²SCAN", "starting_structure": "a calculated one from the Alexandria database"}, "values": {"unscreened_plasma_energy_of_free_electrons_eV": 12.52, "least_unscreened_plasma_energy_over_polarisations_eV": 12.46, "polarisation_of_plasmon_and_onset": "none, as they are those of the mean ε", "lowest_plasmon_eV": 14.91, "interband_onset_eV": null, "reflectance_percent": {"450 nm": 97, "550 nm": 97, "633 nm": 97, "650 nm": 97}, "permittivity_at_633_nm": {"ε1": -64, "ε2": 7.5}, "interband_ε2": {"0.5 eV": 351, "0.75 eV": 104, "1 eV": 42, "1.25 eV": 21, "1.5 eV": 12, "2 eV": 5.1, "3 eV": 1.5, "5 eV": 0.32}, "plasmonic_quality_−ε1/ε2_at_633_nm": 8.4, "colour_CIELAB": {"L*": 99, "a*": 0, "b*": 0, "C*": 0}, "sunlight_absorbed_by_an_opaque_piece_percent": 3, "daylight_through_a_10_nm_film_percent": 9, "width_of_hyperbolic_range_eV": 0.0, "absorption_of_a_small_sphere_in_water_um2_per_um3": {"400 to 700 nm": 0.76, "700 to 1350 nm": 0.2}, "mean_interband_ε2_from_800_to_2500_nm": 77}, "ground_state": {"method": "r²SCAN", "program": "dft", "energy_above_hull_meV_per_atom": 156, "magnetic_order": "none"}, "notes_on_the_results": {"notes": ["The free electrons' plasma energy is 12.52 eV (12.5 across c and 12.6 along c). With the transitions between bands, the lowest plasmon lies at 14.91 eV, where the mean ε₁ rises through zero and ε₂, with the free electrons' part, is 0.04.", "The mean ε₂ of the transitions between bands is already over 1 at 0.3 eV, the lowest energy that is looked at, so no onset is given. But it falls under 1 higher up. Counting only energies below 5 eV, it stays there longest from 3.41 eV, and that stretch lasts up to 20 eV, as far as is looked. A clear window, in which it stays under 1 just above the plasmon, is looked for only where the plasmon lies under 5 eV.", "The absorption of a small sphere of it in water has no strong, clear peak between 0.5 and 5 eV, but rises to 8.4 μm² per μm³ by 5 eV. The sphere's plasmon needs ε₁ near −3.5 and a small ε₂."]}, "run_times": {"this_property": ["r²SCAN single point with independent-particle optics (7 atoms, 675 k-points, 60 bands, k·p interpolation between the k-points): 95 s on 4 vCPUs (Intel Xeon)."]}}